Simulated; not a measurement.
{"formula": "PtAsP", "space_group": "P2_13", "property": "orbital make-up of the electronic states", "method": {"name": "r²SCAN, with Löwdin's projections of the states", "program": "our DFT code", "known_error": "In our tests on 61 crystals, our DFT code and VASP agreed within 0.05 eV on a centre and 1 point on a share nine times in ten, but another choice of orbitals often changes a share by 10 to 60% of itself, and typically moves a centre by 0.1 eV, or by 0.3 for an early metal's d and 0.7 for a metal's p."}, "notes": ["Our DFT code projects the states on free atoms' orbitals, made orthogonal by Löwdin's method, and our own script averages over energy, so counts and shares are approximate.", "A shell's centre is the mean energy of the middle 80% of its filled states, over all its element's atoms, and its marks are the means around their 10% and 90% points. Its count includes its share of the bonds, so a formally empty shell has one too.", "Energies are from the valence-band top, and states are counted down to −12 eV, or −17 for As 4s, As 4p and P 3p. A shell may have gaps between its marks, so its centre is a mean and needn't be a level. Weight in a distant band can pull a mark far out, and the centre too.", "The shares of the highest filled and the lowest empty state are means over any states that are degenerate with them. Those within 0.3 eV can differ, since a flatter band nearby can outweigh that state.", "The rest of the states lies in shells that aren't named, such as most elements' outer s, or in no orbital, as between the atoms. Most metals' empty p shells aren't projected on, so their neighbours' counts and shares take in part of that weight.", "These states are calculated without spin–orbit coupling, which would split Pt 5d."], "values": {"filled_shells": {"Pt 5d": {"electrons_per_atom": 8.6, "centre_eV": -4.42, "lower_mark_eV": -6.6, "upper_mark_eV": -2.6}, "As 4s": {"electrons_per_atom": 1.7, "centre_eV": -11.21, "lower_mark_eV": -13.6, "upper_mark_eV": -4.8}, "As 4p": {"electrons_per_atom": 3.4, "centre_eV": -3.87, "lower_mark_eV": -8.2, "upper_mark_eV": -0.9}, "P 3p": {"electrons_per_atom": 3.5, "centre_eV": -4.07, "lower_mark_eV": -8.0, "upper_mark_eV": -1.0}}, "shares_within_0.3_eV_of_the_valence_band_top_percent": {"As 4p": 45, "P 3p": 41, "Pt 5d": 6, "As 4s": 1, "the rest": 8}, "shares_within_0.3_eV_of_the_conduction_band_bottom_percent": {"Pt 5d": 39, "P 3p": 18, "As 4p": 18, "As 4s": 10, "the rest": 15}, "shares_of_the_highest_filled_state_percent": {"As 4p": 46, "P 3p": 43, "Pt 5d": 4, "the rest": 7}, "shares_of_the_lowest_empty_state_percent": {"Pt 5d": 47, "As 4s": 14, "As 4p": 10, "P 3p": 8, "the rest": 21}}, "structure": {"cell": {"a": 5.866}, "sites": [["Pt", "4a", 0.2591, 0.2591, 0.2591], ["As", "4a", 0.636, 0.636, 0.636], ["P", "4a", 0.8628, 0.8628, 0.8628]], "relaxed_in": "r²SCAN", "starting_structure": "a calculated one from the Materials Project"}, "ground_state": {"method": "r²SCAN", "program": "our DFT code", "energy_above_hull_meV_per_atom": 17, "magnetic_order": "none"}, "notes_on_the_results": {"notes": ["The remaining notes are on the crystal's structure and ground state.", "At its size, the gap in r²SCAN is typically 20 to 40% too narrow, by our tests, and can be under half the real one."]}, "run_times": {"this_property": ["Our DFT code, r²SCAN single point with density of states (12 atoms, 5×5×5 k-mesh, 10×10×10 k-mesh for the density of states): 18 s on 16 vCPUs (AMD EPYC)."]}}